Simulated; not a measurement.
{"formula": "HfCoNi2", "space_group": "P4/mmm", "property": "magnetocrystalline anisotropy and orbital moments", "method": {"name": "r²SCAN with spin–orbit coupling, in the projected form, by second variation, summed by tetrahedra", "program": "dft", "known_error": "On 20 ferromagnetic metals in our tests, given their measured structures and orders, it had the measured easy direction for 16 and the anisotropy constant within a factor of two for 10, but another order can reverse its sign. r²SCAN has no unique form for spins that can tilt. On 60 random magnets with small cells, in the DFT code but with smearing, older PAW data and coarser k-meshes, the spin–orbit part in its multicollinear form, which we trust less, differed from the projected form's by a median of 21%, and had the other sign for 6. In the projected form, second variation came within 10% of self-consistent runs for 56 of the 58 of those that had both."}, "notes": ["The anisotropy is for 0 K, and includes the dipolar energy. We haven't tested the orbital moments against measurements.", "The remaining notes are on the crystal's structure and ground state.", "r²SCAN puts the magnetic metals Cr, Fe and Co too low in energy beside many of their compounds, so one that has been made can seem unstable, most of all where that element is among its competing phases.", "r²SCAN can give a metal moments that are too large, or that the real one lacks, and can choose the wrong order."], "caution": "Some of these results are doubtful; see the notes after them.", "structure": {"cell": {"a": 3.655, "c": 3.766}, "sites": [["Hf", "1a", 0, 0, 0], ["Co", "1c", 0.5, 0.5, 0], ["Ni", "2e", 0, 0.5, 0.5]], "relaxed_in": "r²SCAN", "starting_structure": "a calculated one from the Alexandria database"}, "values": {"anisotropy_constant_MJ_per_m3": -0.073, "anisotropy_energy_meV_per_magnetic_atom": -0.023, "easy_plane_at_right_angles_to": "c", "direction_is_clear_of_the_k_point_error": true, "spin_magnetisation_T": 0.19, "orbital_moments_μB": {"spins along c": {"Hf": -0.012, "Co": 0.048, "Ni": 0.016}, "spins along [110]": {"Hf": -0.008, "Co": 0.04, "Ni": 0.011}}}, "ground_state": {"method": "r²SCAN", "program": "dft", "energy_above_hull_meV_per_atom": 85, "magnetic_order": "ferromagnetic"}, "notes_on_the_results": {"notes": ["Spin–orbit coupling is added to the collinear state by second variation. In r²SCAN the spin moments within atomic spheres are Hf −0.14, Co 0.88, Ni 0.18 μB.", "The spins lie in the plane at right angles to c. Along c they cost 0.0230 meV per magnetic atom more, so K = −0.073 MJ/m³, to within about 0.035 from the k-points and how they are summed.", "In meV per magnetic atom, the energy along [110] less that along c is made of −0.0228 from spin–orbit coupling in second variation with smearing, −0.0040 from removing the smearing and +0.0038 from the dipolar fields between the atoms (without a sample's shape). Half the change in each element's spin–orbit energy is Hf −0.1721, Co +0.0796, Ni +0.0028. That splits what two elements cause together equally between them, and would add up to the first part if second order were exact. Here the shares add up to −0.0897, which is far from it, so they are at best a rough guide to which element causes the anisotropy.", "Orbital moments are means over a site's atoms, projected on orthogonalised (Löwdin) atomic orbitals, in second variation, and positive where parallel to the atom's spin.", "The anisotropy field 2|K|/M would be 0.98 T, but no field, magnetic hardness or energy product is given as a value where μ₀M is under 0.2 T.", "The elements' parts add up to far more than the first part, as second order isn't enough, so second variation may be far off a self-consistent result.", "The dipolar part is summed over the spin density of the run without spin–orbit coupling. It leaves out each atom's field on itself, taking an atom to be all the points that lie nearest to it. With touching spheres as the atoms, it would be +0.0039 meV per magnetic atom, in place of +0.0038.", "In its projected form, r²SCAN sees the spin density only along the direction that is being tested, so a tilt of the spins away from that direction has no exchange field.", "By the DFT code's own check, second variation's spin–orbit part may be off even in sign, through terms of higher order in the coupling or too coarse a k-mesh.", "The finest k-mesh has 18,522 points. The directions' energies are summed on it by tetrahedra, which have no smearing but converge more slowly with the k-mesh. The density, the spin and orbital moments and the elements' shares have a Gaussian smearing of 0.1 eV. The PAW data and the cutoff, of 561 eV, are the defaults of the DFT code."]}, "run_times": {"this_property": ["r²SCAN single point (4 atoms, 686 k-points, spin-polarised): 25 s on 4 vCPUs (Intel Xeon).", "NumPy and SciPy, dipolar sum over the spin density: 2 s on 4 vCPUs (Intel Xeon).", "r²SCAN single point with force-theorem magnetic anisotropy, continued from the converged state, 2 runs (4 atoms, 686 k-points, spin-polarised): 2.3 min (5,488-point k-mesh for the non-self-consistent bands) and 4.8 min (18,522-point k-mesh for the non-self-consistent bands) on 4 vCPUs (Intel Xeon).", "Together these used 30 vCPU-minutes."]}}